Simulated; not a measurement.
{"formula": "Ba(H2Se)(SeH)2", "space_group": "Pmc2_1", "property": "orbital make-up of the electronic states", "method": {"name": "r²SCAN+rVV10, with Löwdin's projections of the states", "program": "our DFT code", "known_error": "In our tests on 61 crystals, our DFT code and VASP agreed within 0.05 eV on a centre and 1 point on a share nine times in ten, but another choice of orbitals often changes a share by 10 to 60% of itself, and typically moves a centre by 0.1 eV, or by 0.3 for an early metal's d and 0.7 for a metal's p."}, "notes": ["Our DFT code projects the states on free atoms' orbitals, made orthogonal by Löwdin's method, and our own script averages over energy, so counts and shares are approximate.", "A shell's centre is the mean energy of the middle 80% of its filled states, over all its element's atoms, and its marks are the means around their 10% and 90% points. Its count includes its share of the bonds, so a formally empty shell has one too.", "Energies are from the valence-band top, and states are counted down to −12 eV, or −17 for Ba 5p and Se 4p. A shell may have gaps between its marks, so its centre is a mean and needn't be a level. Weight in a distant band can pull a mark far out, and the centre too.", "The shares of the highest filled and the lowest empty state are means over any states that are degenerate with them. Those within 0.3 eV can differ, since a flatter band nearby can outweigh that state.", "The rest of the states lies in shells that aren't named, such as most elements' outer s, or in no orbital, as between the atoms. Most metals' empty p shells aren't projected on, so their neighbours' counts and shares take in part of that weight.", "The empty d shell of Ba is projected on for the shares, and not for the counts.", "The d shell of Ba is wide enough to take in part of the neighbours' states, so its weight in the filled states can be too high.", "These states are calculated without spin–orbit coupling, which would split Ba 5p and Se 4p.", "The remaining notes are on the crystal's structure and ground state.", "The gap in r²SCAN+rVV10 is typically 20 to 30% too narrow, by our tests."], "caution": "The crystal's structure or ground state is in some doubt; see the notes after the results.", "values": {"filled_shells": {"Ba 5p": {"electrons_per_atom": 6.0, "centre_eV": -11.91, "lower_mark_eV": -12.6, "upper_mark_eV": -11.4}, "H 1s": {"electrons_per_atom": 0.7, "centre_eV": -4.51, "lower_mark_eV": -8.3, "upper_mark_eV": -3.2}, "Se 4p": {"electrons_per_atom": 4.7, "centre_eV": -1.82, "lower_mark_eV": -4.8, "upper_mark_eV": -0.3}}, "shares_within_0.3_eV_of_the_valence_band_top_percent": {"Se 4p": 93, "Ba 5d": 5, "H 1s": 1, "the rest": 2}, "shares_within_0.3_eV_of_the_conduction_band_bottom_percent": {"H 1s": 36, "Se 4p": 30, "Ba 5d": 14, "the rest": 20}, "shares_of_the_highest_filled_state_percent": {"Se 4p": 91, "Ba 5d": 4, "H 1s": 2, "the rest": 2}, "shares_of_the_lowest_empty_state_percent": {"Ba 5d": 55, "H 1s": 16, "Se 4p": 12, "the rest": 16}}, "structure": {"cell": {"a": 4.695, "b": 9.821, "c": 7.045}, "sites": [["Ba", "2a", 0, 0.1762, 0], ["H", "2b", 0.5, 0.1097, 0.4357], ["H", "2b", 0.5, 0.405, 0.2002], ["H", "4c", 0.2235, 0.3885, 0.5126], ["Se", "2a", 0, 0.2785, 0.5077], ["Se", "2b", 0.5, -0.021, 0.768], ["Se", "2b", 0.5, 0.4102, 0.9914]], "relaxed_in": "r²SCAN+rVV10", "starting_structure": "a calculated one from the Open Quantum Materials Database"}, "ground_state": {"method": "r²SCAN+rVV10", "program": "our DFT code", "energy_above_hull_meV_per_atom": 8, "magnetic_order": "none"}, "notes_on_the_results": {"notes": ["The highest energy at which Ba 5p holds most of the states is −11.16 eV, and the next band begins 5.30 eV above that.", "The remaining notes are on the crystal's structure and ground state.", "The crystal's relaxation moved far from the starting structure."]}, "run_times": {"this_property": ["Our DFT code, r²SCAN+rVV10 single point with density of states, 2 runs (16 atoms, 72 k-points, 576-point k-mesh for the density of states): 56 s each on 16 vCPUs (Intel Xeon).", "Of these, the runs added for the analysis of the shells (methods run: r²SCAN+rVV10) used 15 vCPU-minutes.", "Of these, the runs added for the analysis of the band edges (methods run: r²SCAN+rVV10) used 15 vCPU-minutes.", "A calculation may also rest on runs that weren't added for it."]}}